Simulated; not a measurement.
{"formula": "LaPdSbO6", "space_group": "P312", "property": "doping limits", "method": {"name": "r²SCAN supercells of the charged native defects, at one k-point, corrected for their size, and set against HSE06's band edges", "program": "VASP 6.6.1, with our DFT code for the band edges and the permittivity, and pydefect 0.10.1 for the correction", "known_error": "Where two crystals' limits differed by 0.75 eV or more, the one with the lower value had reached the higher measured carrier density in 26 of 26 p-type pairs, mostly against three oxides, and 36 of 47 n-type ones, and in wide gaps the limits can be too hopeful by 0.7 eV or more."}, "notes": ["The limits are from vacancies of La, Pd, Sb and O; interstitial La, Pd, Sb and O; the antisites O on La, O on Pd, O on Sb, La on O, Pd on O, Pd on La, Sb on O, Sb on La, Sb on Pd, La on Pd, La on Sb and Pd on Sb. Net charges are in brackets, with any spin. With its electrons paired, each is taken at its usual charges, or, if it has none, at growing charges of both signs, up to one that is too great for it, and beyond 4 only as far as its ions' full charges lead. Unpaired electrons are tried where one of those states has a level for them. A listed state needn't be the defect's stable one anywhere in the gap, and at a high charge may include carriers that the host traps beside it. The supercell has 72 atoms, and its images lie 10.5 Å apart. There, at one mean-value k-point, away from Γ, VASP relaxed 131 defect structures with PBEsol, and then, with r²SCAN, each defect's best at each charge that it held. A relaxation stops, often at its first step in the second functional, once it is predicted to gain under 4 meV more in the first or 8 meV in the second, and that gain is counted. One that runs out of steps may have up to 50 meV left. The size correction (after Kumagai and Oba) uses a static permittivity of 12.9 to 15.3 by axis.", "A limit is the Fermi level at which the first of these native defects costs nothing, and says nothing of whether a dopant dissolves or is shallow.", "The remaining notes are on the crystal's structure and ground state.", "In our tests on compounds of Rh, Ir, Pd, Pt or Au with oxygen or a halogen, the gap in r²SCAN was typically 30 to 50% narrower than HSE06's, which may itself be too wide."], "values": {"host_band_gap_eV": 3.55, "p_type_limit_above_valence_band_eV": 2.16, "n_type_limit_below_conduction_band_eV": null, "growth_for_these_limits": "the one that needs the least gas"}, "structure": {"cell": {"a": 5.232, "c": 5.237}, "sites": [["La", "1a", 0, 0, 0], ["Pd", "1d", "1/3", "2/3", 0.5], ["Sb", "1f", "2/3", "1/3", 0.5], ["O", "6l", 0.3673, 0.0014, 0.7107]], "relaxed_in": "r²SCAN", "starting_structure": "a calculated one, made by putting other elements into a structure from the Materials Project or the Crystallography Open Database and relaxing it with the learned potential PET-OMat"}, "ground_state": {"method": "r²SCAN", "program": "our DFT code", "energy_above_hull_meV_per_atom": 0, "magnetic_order": "none"}, "notes_on_the_results": {"notes": ["Aligned by the mean electrostatic potential, HSE06's valence-band top lies 0.92 eV below r²SCAN's, and its conduction-band bottom 0.44 eV above r²SCAN's, whose gap is 2.19 eV with the supercell's settings. These values leave out spin–orbit coupling, which narrows the ground state's gap by 0.05 eV. In compounds of Pd, HSE06's gap may err either way, and the limits with it, which we haven't checked. The chemical potentials are bounded by the crystal's competing phases, calculated in our DFT code with r²SCAN at 0 K, and by O₂ at 1000 K and 1 bar, with free energies from CODATA and the NIST-JANAF tables. Any lower form of its own formula is ignored.", "p-type limit: 2.16 eV, counted from the valence-band top into the gap. With the Fermi level there, Sb on Pd (+) costs nothing. This is with chemical potentials, counted from the elements at 0 K, of −8.99 eV for La, −0.66 eV for Pd, −4.44 eV for Sb and −0.51 eV for O, in equilibrium with solid LaSbO₄ from the Materials Project, solid PdO from the Materials Project and solid LaPd₂O₄ from the Materials Project. By these energies the crystal can't form from O₂ at 1000 K and 1 bar (−1.10 eV for O), so the growth that needs the least of that gas is taken, whether or not it is the best. For p-type doping it is usually the worst.", "In that growth, with the Fermi level at the valence-band top, the formation energies, in the order in which the donors would pin it, are −2.16 eV for Sb on Pd (+), −2.73 eV for interstitial Pd (3+, spin 1/2), −3.38 eV for interstitial Pd (4+), −3.04 eV for interstitial Sb (5+), −1.77 eV for interstitial La (3+), −2.27 eV for Pd on O (4+), −1.40 eV for Pd on O (3+, spin 1/2), −1.42 eV for interstitial Sb (4+, spin 1/2), −0.54 eV for the O vacancy (2+), −1.11 eV for Sb on O (5+), −0.76 eV for La on O (5+), −0.53 eV for La on O (4+, spin 1/2), −0.29 eV for interstitial Sb (3+), −0.30 eV for Sb on O (4+, spin 1/2), 0.18 eV for Sb on La (2+), 0.26 eV for Pd on O (2+, spin 1), 0.34 eV for interstitial La (2+, spin 1/2), 0.63 eV for La on O (3+), 1.33 eV for Sb on O (3+), 0.48 eV for the O vacancy (+, spin 1/2), 1.51 eV for interstitial Sb (2+, spin 1/2), 2.72 eV for La on O (2+, spin 1/2), 3.25 eV for Sb on O (2+, spin 1/2), 1.76 eV for Sb on La (+, spin 1/2), 2.10 eV for Pd on O (+, spin 1/2), 2.26 eV for Pd on La (+), 6.36 eV for O on Sb (2+, spin 3/2), 5.18 eV for La on O (+, spin 1), 6.21 eV for O on Sb (+, spin 2), 6.38 eV for Sb on O (+) and 6.48 eV for O on La (+, spin 1). Where a defect costs more at a greater charge, by these energies it never takes that charge with the Fermi level in the gap. Sb on Pd (+) has 6 O at 1.99 Å, where Pd had 6 O at 2.00 Å.", "n-type limit: not settled, since a calculation gave no energy for interstitial O (2−), which might pin first. The structures that did settle put it at 0.22 eV or more, counted from the conduction-band bottom into the gap. With the Fermi level at that value, the Pd vacancy (4−) costs nothing. This is with chemical potentials, counted from the elements at 0 K, of −9.37 eV for La, −0.66 eV for Pd, −4.06 eV for Sb and −0.51 eV for O, in equilibrium with solid LaSbO₄ from the Materials Project, solid PdO from the Materials Project and solid LaSb₃O₉ from the Materials Project. By these energies the crystal can't form from O₂ at 1000 K and 1 bar (−1.10 eV for O), so the growth that needs the least of that gas is taken, whether or not it is the best. For p-type doping it is usually the worst.", "In that growth, with the Fermi level at the conduction-band bottom, the formation energies, in the order in which the acceptors would pin it, are −0.87 eV for the Pd vacancy (4−), −0.11 eV for Pd on Sb (−), −0.20 eV for the La vacancy (3−), 0.33 eV for O on Pd (4−), 2.05 eV for O on Sb (7−, spin 1), 1.90 eV for the Sb vacancy (5−), 1.95 eV for O on Sb (5−), 1.19 eV for O on Pd (3−, spin 1/2), 1.68 eV for O on La (3−), 2.42 eV for O on Sb (4−, spin 1/2), 2.46 eV for O on La (4−, spin 1/2), 2.56 eV for the Sb vacancy (4−, spin 1/2), 1.59 eV for La on Sb (2−), 1.75 eV for the La vacancy (2−, spin 1/2), 4.50 eV for O on La (5−), 2.71 eV for O on La (2−, spin 1/2), 4.30 eV for O on Sb (3−), 2.91 eV for O on Pd (2−), 1.65 eV for La on Pd (−), 3.76 eV for Pd on O (2−), 5.27 eV for O on Sb (2−, spin 1/2), 2.95 eV for Pd on O (−, spin 1/2), 3.52 eV for La on Sb (−, spin 1/2), 4.51 eV for O on Pd (−, spin 1/2), 4.65 eV for O on La (−, spin 1), 6.87 eV for O on Sb (−, spin 1) and 9.29 eV for Sb on O (−). Where a defect costs more at a greater charge, by these energies it never takes that charge with the Fermi level in the gap. For La on O (−) there is only a rough estimate from PBEsol, by which it would pin the Fermi level later. Around the Pd vacancy (4−), its 6 nearest O (at first 2.00 Å away) move about 0.25 Å outwards.", "O on La (3+), O on La (2+), O on Pd (2+), O on Pd (+), O on Sb (3+), Pd on O (6+), Pd on O (5+), Sb on O (7+) and Sb on O (6+) are left out, since each doesn't hold that charge here, and takes electrons from the valence band or from distant atoms. O on Pd (6−), O on Pd (5−), O on Sb (6−), La on O (3−), Pd on O (4−), Pd on O (3−), Sb on O (3−), Sb on O (2−) and Sb on Pd (−) are left out, since each doesn't hold that charge here, and gives electrons to the conduction band or to distant atoms. Whether a defect holds a charge was tested only in PBEsol or r²SCAN, so a state that is left out might be held with the Fermi level between r²SCAN's band edge and HSE06's. One of the runs for O on Sb (7−, spin 1) gave no usable energy, so a cheaper form may have been missed. A hole or an electron in a wide orbital that is made of a band's own states is taken to move with that band's edge from r²SCAN to HSE06. The formation energies above include that change, which is 0.92 eV for O on Sb (2+, spin 3/2), 0.89 eV for Pd on O (2−) and 0.89 eV for Sb on O (−)."]}, "run_times": {"this_property": ["Our DFT code, r²SCAN single point (9 atoms, 81 k-points): 6 s on 4 vCPUs (AMD EPYC).", "Our DFT code, HSE06 single point with band energies (9 atoms, 81 k-points, bands at 7 k-points): 1.8 min on 16 vCPUs (AMD EPYC).", "Our DFT code, r²SCAN single point with band energies (9 atoms, 6×6×6 k-mesh, bands at 4 k-points): 10 s on 4 vCPUs (AMD EPYC).", "Our DFT code, r²SCAN DFPT Γ-point phonons, permittivity and Born charges with their ground state (9 atoms, 5×5×5 k-mesh, further k-points of its own for the field's response): 99 s on 4 vCPUs (Intel Xeon Platinum 8259CL).", "pydefect, finite-size charge corrections, 197 runs: 2 to 4 s each on 4 vCPUs, summing to 7.1 min.", "Its runs, timed or not, include those on the perfect crystal, and any on an element, but not those behind its hull of competing phases."]}}